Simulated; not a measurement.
{"formula": "Zr3N4", "space_group": "Fd-3m", "property": "Seebeck coefficient against doping and temperature", "of": {"carriers": "holes"}, "method": {"name": "Boltzmann equation at a constant relaxation time, on HSE06's bands with spin–orbit coupling, as our own script fitted them to its levels and r²SCAN's", "program": "The DFT code and BoltzTraP2 26.3.1", "known_error": "In our tests on 16 doped crystals with gaps under 1 eV in r²SCAN, it missed 66 measured coefficients by 20 μV/K in the median, and nine in ten by under 70."}, "notes": ["BoltzTraP2 interpolated the bands from 110 k-points that symmetry leaves distinct, and misses further points near the edges by about 2 meV.", "Each mass is that of one parabolic band with as many holes and the same conductivity or Seebeck coefficient.", "While one sign of carrier conducts, the coefficient depends on how the relaxation time changes with energy, and not on its length. The second set of values has scattering in proportion to the density of states, which in doped crystals missed measurements by more, nearly always falling short, and sometimes had the wrong sign.", "Doping only moves the Fermi level in the static crystal's bands, which is crude at 10²¹ per cm³. Phonon drag and polarons are left out, and whether the crystal can be so doped or so heated isn't calculated."], "caution": "Some of these results are doubtful; see the notes after them.", "structure": {"origin_choice": 2, "cell": {"a": 9.138}, "sites": [["Zr", "8a", 0.125, 0.125, 0.125], ["Zr", "16d", 0.5, 0.5, 0.5], ["N", "32e", 0.2579, 0.2579, 0.2579]], "relaxed_in": "r²SCAN", "starting_structure": "a calculated one from the Materials Project"}, "values": {"net_doping_per_cm3": [1e+18, 1e+19, 1e+20, 1e+21], "seebeck_coefficient_microvolt_per_K": {"300 K": [619, 421, 229, 82], "600 K": [717, 519, 324, 150], "900 K": [773, 575, 378, 191]}, "seebeck_coefficient_with_scattering_by_density_of_states_microvolt_per_K": {"300 K": [565, 368, 181, 39], "600 K": [652, 454, 258, 83], "900 K": [702, 507, 310, 125]}, "conductivity_over_relaxation_time_1e18_per_ohm_m_s": {"300 K": [0.04, 0.4, 4.0, 37], "600 K": [0.037, 0.37, 3.7, 34], "900 K": [0.032, 0.32, 3.2, 29]}, "undoped_seebeck_coefficient_microvolt_per_K": {"900 K": -338}, "undoped_seebeck_coefficient_with_scattering_by_density_of_states_microvolt_per_K": {"900 K": -859}, "undoped_conductivity_over_relaxation_time_1e18_per_ohm_m_s": {"900 K": 0.00082}, "undoped_carriers_of_each_sign_per_cm3": {"900 K": 7600000000000000.0}, "fermi_level_below_the_valence_band_top_eV": {"300 K": [-0.12, -0.06, 0.01, 0.13], "600 K": [-0.3, -0.18, -0.06, 0.1], "900 K": [-0.51, -0.33, -0.15, 0.06]}, "conductivity_mass_in_electron_masses": {"300 K": [0.7, 0.7, 0.7, 0.77], "600 K": [0.76, 0.76, 0.77, 0.84], "900 K": [0.88, 0.88, 0.89, 0.96]}, "seebeck_mass_in_electron_masses": {"300 K": [2.6, 2.6, 2.7, 2.9], "600 K": [2.8, 2.8, 2.9, 3.0], "900 K": [2.9, 2.9, 2.9, 3.0]}, "highest_power_factor_over_relaxation_time_1e10_W_per_m_K2_s": {"300 K": 26, "600 K": 76, "900 K": 110}, "doping_at_that_power_factor_per_cm3": {"300 K": 4e+20, "600 K": 1e+21, "900 K": 1e+21}, "seebeck_coefficient_at_that_power_factor_microvolt_per_K": {"300 K": 129, "600 K": 150, "900 K": 191}, "gap_of_these_bands_eV": 1.59}, "ground_state": {"method": "r²SCAN", "program": "dft", "energy_above_hull_meV_per_atom": 43, "magnetic_order": "none"}, "notes_on_the_results": {"notes": ["The bands are r²SCAN's, corrected by a fit to HSE06's own levels at 34 k-points. Near the edges the fit misses a point that is left out of it by about 2 meV, on average.", "The bands have a gap of 1.59 eV, against a gap of 0.97 eV in r²SCAN with spin–orbit coupling.", "Within 0.3 eV of their top, the valence bands have maxima at X (3 valleys, shared by 2 bands), at Γ (one valley, shared by 2 bands, 0.18 eV lower), at Γ (one valley, 0.21 eV lower) and at L (4 valleys, 0.21 eV lower). Valleys with a barrier of under 15 meV between them count as one.", "The undoped values hang on the gap, and the coefficient above all on the assumption that electrons and holes have the same relaxation time. At 900 K they hold only for a perfect crystal, since a real one's defects can outnumber so few carriers. At 900 K the coefficient can be tens of μV/K off, since the sums count no state over 18 kT from the Fermi level. At 300 and 600 K the gap is too wide for the sums to give them.", "The highest power factor is sought among the dopings of 10¹⁷ to 10²¹ per cm³ that give the coefficient the carriers' own sign, and leave the Fermi level within 0.5 eV of the gap. At 600 and 900 K it is still rising at one of those limits.", "The remaining notes are on the crystal's structure and ground state.", "The crystal lies 43 meV per atom above another structure of this formula, one from the Materials Project in space group Pnma.", "At its size, the gap in r²SCAN is typically 20 to 40% too narrow, by our tests, and can be under half the real one."]}, "run_times": {"this_property": ["r²SCAN+SOC single point with band energies, 7 runs (14 atoms, 5×5×5 k-mesh): from 3 s (bands at 6 k-points) to 17 s (bands at 67 k-points) on 16 vCPUs, summing to 75 s.", "Gaussian-process model of a hybrid's correction to the bands, 3 runs: 1 to 2 s each on 4 vCPUs (AMD EPYC), summing to 4 s.", "HSE06+SOC single point with band energies, 2 runs (14 atoms, 3×3×3 k-mesh, light settings): 1.8 min (bands at 18 k-points) and 2.4 min (bands at 12 k-points) on 16 vCPUs (Intel Xeon).", "BoltzTraP2, band interpolation and Boltzmann transport (14 atoms, 8 bands, 110 irreducible k-points): 6 s on 4 vCPUs (AMD EPYC).", "BoltzTraP2, band interpolation and search for valleys (14 atoms, 8 bands, 110 irreducible k-points): 7 s on 4 vCPUs (AMD EPYC).", "Together these used 88 vCPU-minutes."]}}